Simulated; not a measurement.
{"formula": "Sb4Te3", "space_group": "R-3m", "property": "core-level shift in X-ray photoemission", "of": {"line": "Te 3d", "reference": "NiTe₂, in space group 164"}, "method": {"name": "r²SCAN without spin–orbit coupling, with a core electron lifted to the Fermi level on one atom in a supercell of 224 atoms, and the valence electrons relaxed (ΔSCF). Our own script subtracts the reference crystal's result", "program": "VASP 6.6.1", "known_error": "In our tests on 43 lines of metals it missed the measured shifts by 0.3 eV on average, and Pd's and Pt's in intermetallics were about 0.6 too high."}, "notes": ["The sites of Te are numbered as the structure lists them, and a value without a site is the mean over its atoms.", "A positive shift is a higher binding energy than the reference's. The initial-state part is from the level's depth in the ground state, and the screening part is positive where the hole is screened less well than in the reference. Satellites, vibrations and surfaces are left out.", "The level's depth is from the crystal's own cell, and the screening part from two runs of the supercell with the same settings, with the hole and without. There the hole's atom is a species of its own, and the others may have softer PAW files.", "The reference was calculated at its measured structure."], "caution": "The crystal's structure or ground state is in some doubt; see the notes after the results.", "structure": {"cell": {"a": 4.302, "c": 84.317}, "sites": [["Sb", "6c", 0, 0, 0.0319], ["Sb", "6c", 0, 0, 0.2507], ["Sb", "6c", 0, 0, 0.3195], ["Sb", "6c", 0, 0, 0.4626], ["Te", "6c", 0, 0, 0.1058], ["Te", "6c", 0, 0, 0.1841], ["Te", "6c", 0, 0, 0.3958]], "relaxed_in": "r²SCAN+rVV10", "starting_structure": "a measured one from the Crystallography Open Database"}, "values": {"binding_energy_from_the_fermi_level_eV": 572.85, "binding_energy_shift_eV": 0.23, "initial_state_part_eV": 0.01, "screening_part_eV": 0.22, "binding_energy_from_the_fermi_level_by_site_eV": {"Te1": 572.76, "Te2": 572.84, "Te3": 572.95}, "binding_energy_shift_by_site_eV": {"Te1": 0.14, "Te2": 0.22, "Te3": 0.33}, "initial_state_part_by_site_eV": {"Te1": -0.13, "Te2": 0.05, "Te3": 0.12}, "screening_part_by_site_eV": {"Te1": 0.28, "Te2": 0.17, "Te3": 0.21}, "counted_from": "the Fermi level", "reference_counted_from": "the Fermi level"}, "ground_state": {"method": "r²SCAN+rVV10", "program": "our DFT code", "energy_above_hull_meV_per_atom": 1, "magnetic_order": "none"}, "notes_on_the_results": {"notes": ["The remaining notes are on the crystal's structure and ground state.", "The ground state's bands, in r²SCAN+rVV10, touch or overlap only slightly, and that functional can close a real gap."]}, "run_times": {"this_property": ["VASP, r²SCAN ground state with its core levels, 2 runs: 87 s (3 atoms, 3,757 k-points) and 6.5 min (14 atoms, 256 k-points) on 16 vCPUs.", "VASP, r²SCAN ΔSCF core-level binding energy from a ground state and a core-hole run, 4 runs: from 10 min (54 atoms, 25 k-points) to 1.7 h (224 atoms, 4 k-points) on 16 vCPUs, summing to 4.9 h.", "Together these used 81 vCPU-hours.", "Its runs, timed or not, include those on its reference."]}}